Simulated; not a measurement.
{"material": "amorphous Si₃₆N₃₄H₃₀ at 2.530 g/cm³", "nominal_atomic_percent": {"H": 30.0, "N": 34.0, "Si": 36.0}, "how_its_cells_were_made": "Learned potentials (NEPs) cooled 6 melts of about 127 atoms (starting temperature 3600 to 4000 K) at 8 to 34 K/ps, at the stated density. Of several coolings of each, the amorphous one of lowest energy was annealed by the learned potential PET-MAD. The amorphous ones were 1 from NEP89 and 5 from the NEP fitted to PBEsol. VASP, in r²SCAN+rVV10 without spin, then relaxed each glass's atoms at 0 K. Springs hindered gas molecules from forming while it was hot. The density is an input. So fast a quench leaves far more dangling bonds than a real film has, and the composition may really crystallise or unmix.", "cells": 6, "density": {"method": "It's an input.", "g_per_cm3": 2.53}, "pressure": {"method": "The static pressure at that density, in r²SCAN+rVV10 by our DFT code.", "known_error": "It was within 1.5 GPa of VASP's in 19 films. It depends on the quench, and isn't a prediction of a deposited film's stress.", "gpa": 4.2}, "thermal_conductivity": {"method": "Calculated by the harmonic theory of Allen and Feldman, in r²SCAN+rVV10 without spin, by our plane-wave PAW DFT code. That relaxed each cell's atoms again at its volume, to 0.003 eV/Å, and found its force constants by perturbation theory, at 500 eV and the k-point (¼, ¼, ¼). They were interpolated to 4×4×4 wavevectors, with the long-ranged forces of the Born charges. A mode's diffusivity sums its couplings to the others by the heat flux, and we gave that sum's delta function a Gaussian's standard deviation of 1.7 to 1.8 meV, which is four spacings of the lower half of the modes. The modes have Bose–Einstein statistics, and the structure is frozen at every temperature. Anharmonicity, the long free paths of sound waves, any electrons' heat and a film's interfaces are left out.", "known_error": "It failed its check, and can read far too low. For 17 films of silicon nitride, silicon and carbon at room temperature, it gave a median 0.7 of the measured value, and 0.4 to 1.0 for eight in ten. It told them apart no better than one constant does. Hydrogenated silicon came out at a third of the measured value, and a bulk diamond-like carbon at under a tenth. Three carbon films read 0.8 to 1.5 at room temperature, and 0.4 to 0.9 at 100 K.", "numerical_tests": "In tests on ten networks' cells, more k-points moved the value at 300 K by 1% or less, and the Born charges' forces by up to 3%. Twice the atoms raised silicon's by 11%. VASP's force constants, with our own sum, agreed within about 1% in one cell.", "cautions": ["Some of these results are doubtful; see the notes after them."], "at_300_k_w_per_m_k": 0.95, "its_standard_error_over_the_cells": 0.01, "by_cell_at_300_k_w_per_m_k": {"1": 0.935, "2": 0.912, "3": 0.975, "4": 0.942, "5": 0.969, "6": 0.968}, "thermal_diffusivity_at_300_k_mm2_per_s": 0.473, "by_temperature_w_per_m_k": {"100 K": 0.388, "150 K": 0.588, "200 K": 0.74, "250 K": 0.858, "300 K": 0.95, "400 K": 1.08, "500 K": 1.16, "600 K": 1.21}, "notes_on_the_results": {"cautions": ["In cells 2, 3, 4 and 5, halving or doubling the Gaussian changes the value at 100 K by 11 to 14%."]}}, "minimum_thermal_conductivity": {"method": "Cahill and Pohl's formula, for comparison, with the speeds of sound from Voigt's averages of VASP's r²SCAN+rVV10 elastic constants. For those a learned potential proposed how the ions follow a strain.", "known_error": "For 17 films, the value at 300 K was a median 0.75 of the measured one, and 0.55 to 1.5 for eight in ten. It told them apart no better than one constant does.", "longitudinal_and_transverse_speeds_km_per_s": [8.45, 4.75], "at_300_k_w_per_m_k": 1.5, "at_high_temperature_w_per_m_k": 2.2}, "thermodynamics": {"method": "Our harmonic sums over the same r²SCAN+rVV10 modes of our DFT code, at constant volume.", "known_error": "They weren't checked against measurements. They leave out anharmonicity, expansion, the glass transition and the configurational entropy.", "heat_capacity_j_per_g_k": {"100 K": 0.205, "150 K": 0.368, "200 K": 0.524, "250 K": 0.668, "300 K": 0.794, "400 K": 0.993, "500 K": 1.13, "600 K": 1.23}, "vibrational_entropy_at_300_k_j_per_k_and_mole_of_atoms": 9.25, "zero_point_energy_mev_per_atom": 146.0}, "vibrations": {"method": "Our sums over the same harmonic r²SCAN+rVV10 modes and Allen–Feldman diffusivities of our DFT code, with the cells pooled. A participation ratio is 1 where all atoms share a mode's energy equally.", "known_error": "They weren't checked against measurements. In four cells of various glasses, VASP's wavenumbers agreed within about 5 cm⁻¹ (root mean square). So small a cell describes the lowest band poorly, and overstates a localised mode's participation ratio.", "columns": ["per cent of the modes", "their mean diffusivity in mm²/s", "per cent of the conductivity at 300 K", "their mean participation ratio at Γ", "per cent of the infrared intensity at Γ, by the Born charges of every cell"], "by_wavenumber_per_cm": {"0 to 200": [8.6, 0.904, 33.1, 0.3, 0.4], "200 to 400": [20.1, 0.546, 40.6, 0.37, 2.7], "400 to 600": [15.5, 0.346, 15.1, 0.32, 7.9], "600 to 800": [14.8, 0.19, 5.3, 0.24, 26.8], "800 to 1000": [21.4, 0.204, 4.9, 0.25, 44.3], "1000 to 1200": [8.9, 0.162, 1.1, 0.14, 8.7], "1200 to 1400": [0.5, 0.014, 0.0, 0.02, 0.5], "1400 to 1600": [0.2, 0.025, 0.0, 0.02, 0.7], "1600 to 1800": [0.1, 0.042, 0.0, 0.01, 0.6], "1800 to 2000": [0.3, 0.003, 0.0, 0.01, 0.8], "2000 to 2200": [0.9, 0.001, 0.0, 0.01, 1.2], "2200 to 2400": [7.2, 0.005, 0.0, 0.01, 4.4], "2400 to 2600": [0.8, 0.002, 0.0, 0.01, 0.4], "3200 to 3400": [0.2, 0.002, 0.0, 0.01, 0.4], "3400 to 3600": [0.4, 0.0, 0.0, 0.01, 0.3]}}, "dielectric_response": {"method": "Perturbation theory in r²SCAN+rVV10 by our DFT code, on a shifted 2×2×2 mesh, with the ions' part from the harmonic modes at Γ. One soft mode can dominate that part in a cell, so these are medians over every cell.", "known_error": "These weren't checked against measurements, and defect levels in a quenched cell's gap can inflate them. In 16 cells the electronic constant was a median 7% above that of a method in VASP, and the static one 11%.", "electronic_dielectric_constant": 4.44, "static_dielectric_constant": 7.85, "mean_born_charges_e": {"H": -0.43, "N": -2.53, "Si": 2.74}}, "run_times": ["r²SCAN+rVV10 relaxation, perturbation theory with a field and Allen–Feldman sums in our DFT code, 6 runs (125 to 128 atoms): 756 to 846 s each on 16 vCPUs (AMD EPYC)."]}